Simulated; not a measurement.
{"formula": "RbCaCuF6", "space_group": "Imma", "property": "altermagnetism and spin splitting", "method": {"name": "r²SCAN", "program": "dft", "known_error": "Its classing of a given order agreed with a second analysis for all 137 antiferromagnets in our tests, and r²SCAN overstated the largest splitting by 40% in the one metal that we set against photoemission (Yang et al., arXiv:2405.12575)."}, "notes": ["The remaining notes are on the crystal's structure and ground state.", "r²SCAN can choose the wrong magnetic order, or give one to a crystal that really has none."], "caution": "The crystal's structure or ground state is in some doubt; see the notes after the results.", "values": {"is_altermagnet": true, "largest_spin_moment_within_a_sphere_μB": 1.17, "wave_type": "d", "mean_splitting_in_the_top_1_eV_of_filled_states_eV": 0.017, "mean_splitting_in_the_bottom_1_eV_of_empty_states_eV": 0.009, "largest_splitting_in_those_filled_states_eV": 0.149, "is_clearly_below_other_sorts_of_order": true, "best_other_order_less_best_altermagnet_meV_per_magnetic_atom": 4.9}, "structure": {"cell": {"a": 7.615, "b": 7.266, "c": 9.894}, "sites": [["Rb", "4e", 0, 0.25, 0.6511], ["Ca", "4c", 0.25, 0.25, 0.25], ["Cu", "4a", 0, 0, 0], ["F", "4e", 0, 0.25, 0.0512], ["F", "4e", 0, 0.25, 0.3609], ["F", "16j", 0.1739, 0.0245, 0.8673]], "relaxed_in": "r²SCAN", "starting_structure": "a calculated one from the Alexandria database"}, "ground_state": {"method": "r²SCAN", "program": "dft", "energy_above_hull_meV_per_atom": 19, "magnetic_order": "antiferromagnetic"}, "notes_on_the_results": {"notes": ["In the calculated order, spins are opposed in all of the Cu–Cu pairs at 3.63 Å. The real crystal's pattern can be another.", "It is an altermagnet, of d-wave type. No translation or inversion takes one spin's atoms to the other's, but a twofold rotation does. So the two spins' bands are split, with a sign that changes across two surfaces through Γ. Of the orders that were searched, the best that isn't an altermagnet lies 4.9 meV per Cu higher. That compares the best order of each sort on the structure and k-points of the search's rougher runs, and so leaves out what each gains by relaxing. An order that alternates from cell to cell is no altermagnet. For each of the 4 distinct ways to double the cell, the one that is most like this order was also run, with no atom moved from this order's own relaxed structure. The lowest of those, which alternates across the (101) planes, lies 5.2 meV per Cu higher. The energy that is given for the best other order counts the lowest of the doubled cells too.", "The splittings leave out spin–orbit coupling, and are between each band and the same band of the other spin at its k-point. A mean splitting is over a mesh of 251 k-points that is skewed to keep off the planes where symmetry allows no splitting. The largest splitting found in the top 1 eV of the filled states is 0.15 eV, between −1.08 and −0.93 eV from the valence top, at a point near k = (0.08, 0.5, 0.5). Bands are paired in order of energy, which understates a splitting where they cross. Here k is in the reciprocal axes of the conventional cell.", "The remaining notes are on the crystal's structure and ground state.", "Without a U, the gap in r²SCAN of a compound with moments on an open d shell can be several times too narrow."]}, "run_times": {"this_property": ["r²SCAN single point with band energies (18 atoms, 5×5×5 k-mesh, bands at 125 k-points, spin-polarised): 17 s on 16 vCPUs (AMD EPYC).", "r²SCAN single point, 5 runs (spin-polarised): from 7 s (18 atoms, 4×4×4 k-mesh) to 12 s (36 atoms, 32 k-points) on 16 vCPUs (AMD EPYC), summing to 49 s.", "Together these used 18 vCPU-minutes."]}}